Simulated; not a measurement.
{"formula": "V4OF11", "space_group": "P1", "property": "relaxed structure and formation energy", "method": {"name": "r²SCAN+U (U = 1 eV on V)", "program": "dft", "known_error": "On oxides and halides with a U in our tests, it missed measured formation enthalpies by 0.03 eV per atom and volumes by 1% on average. Its competing phases and elements may have used any of our builds. Put on one zero, their energies agreed within 0.13 meV per atom in nine of ten, but about one magnetic run in fifty ended in another state."}, "notes": ["A learned potential took the relaxation's first steps, and DFT finished it. No distortion of lower symmetry was looked for, except any that an order of spins or orbitals brings, so the crystal may be unstable against one.", "The hull is built from a list of measured and predicted phases of these elements, in the same method. Most of those were relaxed by a learned potential and then loosely by DFT, which in a few left the potential's cell as it was.", "The energies of the metals with a U, and of O₂, F₂ and Cl₂, each have a shift that is fitted to measured formation enthalpies.", "In our tests on fluorides of Cr and Co, the method favoured the metal's higher valence by about 0.2 eV per metal atom, which bears on the energy above the hull.", "A label such as V1 counts that element's sites, in the structure's order.", "The formation energy is relative to V's fitted energy, O₂'s fitted energy and F₂'s fitted energy.", "In our tests on five chlorides and bromides, the gap in r²SCAN with a U was up to 1.5 eV too narrow. We have tested no fluoride, whose gap may be several eV too narrow.", "r²SCAN+U can choose the wrong magnetic order, or give one to a crystal that really has none."], "caution": "Some of these results are doubtful; see the notes after them.", "structure": {"cell": {"a": 5.064, "b": 5.336, "c": 17.003, "alpha": 88.67, "beta": 81.93, "gamma": 61.59}, "sites": [["V", "1a", 0, 0, 0], ["V", "1a", -0.0009, 0.4947, 0.4983], ["V", "1a", 0.2327, 0.3501, 0.1201], ["V", "1a", 0.2509, 0.8719, 0.6254], ["V", "1a", 0.4951, 0.7387, 0.2459], ["V", "1a", 0.5039, 0.2601, 0.7575], ["V", "1a", 0.7439, 0.6185, 0.872], ["V", "1a", 0.7475, 0.1165, 0.3719], ["O", "1a", 0.0838, 0.1678, 0.0841], ["O", "1a", 0.5637, 0.411, 0.8313], ["F", "1a", 0.016, 0.1856, 0.5626], ["F", "1a", -0.0135, 0.8023, 0.4333], ["F", "1a", 0.0069, 0.6917, 0.0636], ["F", "1a", 0.0673, 0.9576, 0.2778], ["F", "1a", 0.0616, 0.4629, 0.7824], ["F", "1a", 0.0658, 0.6648, 0.5899], ["F", "1a", 0.4309, 0.7784, 0.9632], ["F", "1a", 0.4244, 0.5688, 0.1564], ["F", "1a", 0.4234, 0.0856, 0.6648], ["F", "1a", 0.4271, 0.2813, 0.4655], ["F", "1a", 0.4891, 0.0526, 0.1844], ["F", "1a", 0.5073, 0.4283, 0.31], ["F", "1a", 0.5011, 0.938, 0.8129], ["F", "1a", 0.4941, 0.5434, 0.6822], ["F", "1a", 0.5725, 0.7126, 0.5313], ["F", "1a", 0.5644, 0.9015, 0.3383], ["F", "1a", 0.5683, 0.2226, 0.0324], ["F", "1a", 0.9262, 0.8414, 0.9093], ["F", "1a", 0.9326, 0.3258, 0.4052], ["F", "1a", 0.9331, 0.5205, 0.2134], ["F", "1a", 0.9229, 0.0175, 0.7174], ["F", "1a", 0.9842, 0.3108, 0.9335]], "relaxed_in": "r²SCAN+U (U = 1 eV on V)", "before_relaxation": {"source": "a calculated one from the Materials Project", "space_group": "P1", "cell": {"a": 5.049, "b": 5.307, "c": 16.889, "alpha": 88.57, "beta": 81.64, "gamma": 62.12}, "sites": [["V", "1a", 0, 0, 0], ["V", "1a", 0.0016, 0.4973, 0.4965], ["V", "1a", 0.232, 0.3515, 0.1209], ["V", "1a", 0.2554, 0.8748, 0.6226], ["V", "1a", 0.4933, 0.7396, 0.2457], ["V", "1a", 0.509, 0.2605, 0.7526], ["V", "1a", 0.7406, 0.6124, 0.8692], ["V", "1a", 0.7473, 0.1184, 0.3712], ["O", "1a", 0.0872, 0.1625, 0.0824], ["O", "1a", 0.5878, 0.4087, 0.8316], ["F", "1a", 0.0032, 0.1931, 0.5598], ["F", "1a", 0.0032, 0.8009, 0.4337], ["F", "1a", 0.0079, 0.6901, 0.0612], ["F", "1a", 0.0535, 0.9693, 0.2786], ["F", "1a", 0.07, 0.4793, 0.7794], ["F", "1a", 0.0744, 0.6578, 0.587], ["F", "1a", 0.4252, 0.7772, 0.9627], ["F", "1a", 0.4267, 0.5776, 0.1547], ["F", "1a", 0.433, 0.0884, 0.6611], ["F", "1a", 0.4419, 0.2696, 0.4636], ["F", "1a", 0.4919, 0.054, 0.185], ["F", "1a", 0.4925, 0.4364, 0.3086], ["F", "1a", 0.5018, 0.9466, 0.8124], ["F", "1a", 0.5095, 0.5449, 0.681], ["F", "1a", 0.5615, 0.7276, 0.5304], ["F", "1a", 0.5644, 0.9004, 0.3379], ["F", "1a", 0.5735, 0.216, 0.0316], ["F", "1a", 0.9221, 0.8275, 0.9086], ["F", "1a", 0.9281, 0.3381, 0.4055], ["F", "1a", 0.9356, 0.521, 0.2147], ["F", "1a", 0.943, 0.0168, 0.7134], ["F", "1a", 0.9856, 0.3043, 0.933]]}}, "values": {"formation_energy_eV_per_atom": -3.114, "energy_above_hull_meV_per_atom": 2, "band_gap_eV": 0.76, "density_g_per_cm3": 3.56, "volume_Å3_per_atom": 12.49, "magnetic_order": "ferromagnetic", "kind_of_order_is_decided_in_this_method": false, "net_moment_μB_per_formula_unit": 7.0, "dimensions_of_bonding": 3, "is_polar": true, "nearest_neighbours_Å": {"V–O": 1.64, "V–F": 1.9}, "neighbours": {"V1 and V7": "1 O at 1.90 to 1.93 Å and 5 F at 1.91 to 1.98 Å", "V2, V4, V5 and V8": "6 F at 1.90 to 1.99 Å [VF₆ octahedron]", "V3 and V6": "1 O at 1.64 to 1.66 Å and 5 F at 1.91 to 2.03 Å [VOF₅ octahedron, uneven bonds, angles 83 to 98°]", "O1 and O2": "2 V (1 at 1.64 to 1.66 and 1 at 1.90 to 1.93 Å) (151 to 153° apart)", "F1, F2, F3, F4, F5, F6, F7, F8, F9, F10, F11, F12, F13, F14, F15, F16, F17, F18, F19, F20, F21 and F22": "2 V at 1.90 to 2.03 Å (140 to 150° apart)"}, "shortest_distances_of_other_pairs_Å": {"V–V": 3.46}, "lowest_mixture_of_other_formulas": [{"formula": "VF3", "space_group": "R-3c", "share_of_atoms": 0.5, "formation_energy_eV_per_atom": -3.192}, {"formula": "V2OF5", "space_group": "C2", "share_of_atoms": 0.5, "formation_energy_eV_per_atom": -3.04, "structure_is_from": "the Materials Project"}], "energy_above_that_mixture_meV_per_atom": 2}, "notes_on_the_results": {"notes": ["Another state ties with parallel spins, which are shown by convention.", "Through its 0 to 1 O and 5 to 6 F, each V shares corners with 6 V (V–O/F–V 140 to 153°).", "Without a learned potential's first steps, DFT ends in a similar structure, which isn't clearly lower.", "Another structure of this formula, one from the Materials Project in space group C2, lies 2 meV per atom below the crystal, which counts as a tie, and has nearly the same volume.", "The magnetic order is undecided, since the lowest states are too close to rank with confidence.", "Occupations of the d shells' natural orbitals, out of 1 for each spin, with U = 1 eV on V: V1, majority 0.96, 0.92, 0.23, 0.19, 0.14 and minority 0.20, 0.17, 0.09, 0.08, 0.07; V2, majority 0.98, 0.97, 0.21, 0.18, 0.14 and minority 0.18, 0.16, 0.09, 0.07, 0.06; V3, majority 0.98, 0.40, 0.33, 0.28, 0.20 and minority 0.28, 0.18, 0.17 × 2, 0.07; V4, majority 0.98 × 2, 0.21, 0.17, 0.13 and minority 0.18, 0.16, 0.09, 0.07, 0.06. Other sites are left out.", "The electrons with a U may settle in several states, and this is the lowest that a search found in this cell.", "Whether the band gap is direct is left open, since the calculated cell is nearly 4 copies of a smaller one, whose bands it folds together."]}, "run_times": {"relaxation_and_ground_state": ["The learned potential PET-OMat, first guess at the structure, which DFT may not use (32 atoms): 16 s on 4 vCPUs (AMD EPYC).", "r²SCAN+U single point, 128 runs: from 10 s (32 atoms, 16 k-points, spin-polarised, light settings) to 22 min (64 atoms, 64 k-points, spin-polarised) on 16 vCPUs, summing to 4.0 h.", "r²SCAN+U search for the lowest filling of the orbitals, 4 runs (32 atoms, 9 k-points, spin-polarised, light settings): 3.6 to 31 min each on 4 vCPUs (Intel Xeon), summing to 51 min.", "r²SCAN+U relaxation, 16 runs (spin-polarised): from 69 s (32 atoms, 30 k-points, 9 steps) to 15 min (64 atoms, 25 k-points, 11 steps) on 16 vCPUs, summing to 97 min.", "r²SCAN+U single point with band energies, 2 runs (32 atoms, 112 k-points, spin-polarised): 4.0 min (bands at 24 k-points) and 6.7 min (bands at 214 k-points) on 16 vCPUs (Intel Xeon).", "Together these used 97 vCPU-hours."]}}